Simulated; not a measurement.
{"what": "The passage of one Ti atom through monolayer 1H-WSe₂ with no defect, at 2% biaxial tension.", "series": ["Metals through monolayer 1H-WSe₂ with no defect, at 2% biaxial tension (the metal changes)", "Ti through monolayer 1H-WSe₂ with no defect, under biaxial tension (the strain changes)"], "method": "Plane-wave PAW DFT in our DFT code, with a smooth cutoff about 450 eV, Gaussian smearing of 0.01 eV, a dipole correction and a search for lower electronic states at each minimum and top. Structures, and every value that names no other method, are from r²SCAN+rVV10 on Γ alone, at its own lattice constant. The values of HSE06+rVV10, rev-vdW-DF2, RPBE are single points at those structures, and not their own minima or saddles. HSE06's rVV10 has our DFT code's own fitted damping. RPBE has no dispersion. Each value under energies includes the change that r²SCAN+rVV10 gave on a Γ-centred 3×3 k-mesh. The periodic cell is neutral, with one guest, and the sheet free-standing, with no substrate, metal film or field. Energies are static, with no zero-point or thermal terms, and with collinear spin and no spin–orbit coupling.", "search": "The learned potential PET-MAD-S 1.6 proposed the structures: it dropped the atom on up to ten spots of each face (or of one, where they're alike) and put it at 16 random places in the sheet, all within 2.5 Å of the cell's middle, and relaxed 9 ways through, of which 3 had their minima relaxed in DFT. The minima and tops given here were then relaxed in r²SCAN+rVV10, with every atom free and the cell fixed, the tops by a climbing elastic band. The atom was also dropped on any of the usual sites that those lacked in r²SCAN+rVV10 itself. The path is the lowest over all those hops, which may be joined through copies by symmetry. Hops that looked far lower than the highest weren't climbed. No search was made for a path on which one of the sheet's atoms goes on in the guest's place, so a lower route may exist.", "lab_check": "The barriers are unchecked, as we found no measured one for a metal's passage through a known opening. Against related measurements, mostly on supported sheets or bulk crystals, r²SCAN+rVV10 missed two of our marks. Taking a top under the free atom's energy plus 0.3 eV as passable, it gave 4 of 5 reported outcomes (3 of them inferred with DFT's help), but not the only one that was blocked, Au at bilayer silica. For K on graphene it gave a binding 46% (0.46 eV) stronger, and a height just over 7% lower, than those on graphite, against marks of 25% and 7%. It met our marks on 6 bond lengths in graphene's holes (1.2% off on average; 4 are EXAFS fits of N-doped carbon powders) and on adatoms' sites and magnetism (5 of 6 right, but not Co's site).", "known_errors": "The search can miss a lower path or minimum. A second one, with other random starts and twice the effort, moved 5 of 58 random cases' barriers by over 0.1 eV: one down by 0.4 eV (53%), and four up by 8 to 14%. Another learned potential led DFT to a barrier over 0.1 eV lower in 2 of 27 (by 4 to 5%), and to such a deeper minimum in 1 of 28 (by 7% of its binding). Cells about twice as large moved 10 barriers by 0.05 eV on average (1.5% of their mean, but 45% of the smallest), and their binding energies by up to 7%, though the cases that depend most on the k-mesh weren't among them. In 4 cases VASP, on the same structures, differed by up to 0.02 eV in the barrier (at most 8%) and up to 0.13 eV in the binding energy (29% of that one).", "definitions": "A minimum counts if the guest has pulled none of the sheet's atoms from its place, or else only where no other was found. A landing is the lowest such one that an atom dropped from that side relaxed into, which can lie within the sheet, or at which the proposed paths stopped at over 2.2 Å from the middle on that side, if the way from there has the same top. A barrier is the path's top over that landing, so it leaves out the energy to get away again afterwards. The binding energy is the free atom's and the empty sheet's, less that of the deepest minimum that counts, which needn't lie on the path. A height is over the sheet's middle plane, as that lies about the atom. The solid metal is hcp Ti.", "empty_sheet": {"cell": "W27Se54", "unstrained_lattice_constant_A": 3.299, "faces_are_alike": true, "widest_straight_channel_radius_to_the_nuclei_A": 1.94, "cell_moment_muB": {"r²SCAN+rVV10": 0.0, "HSE06+rVV10": 0.0, "rev-vdW-DF2": 0.0, "RPBE": 0.0}, "highest_filled_and_lowest_empty_level_from_the_upper_vacuum_eV": {"r²SCAN+rVV10": [-5.44, -3.98], "HSE06+rVV10": [-5.65, -3.86]}}, "free_atom_moment_muB": {"r²SCAN+rVV10": 4.0, "HSE06+rVV10": 2.0, "rev-vdW-DF2": 3.47, "RPBE": 3.67}, "outcome": "A trap lies on the path, out of which the atom has to climb about 1.7 eV in r²SCAN+rVV10, more than the barrier from above. In r²SCAN+rVV10 the cell's moment is 4 μB at the upper landing and 0 at the top, so the barrier assumes that the spin changes freely on the way. In its deepest minimum the guest has taken the site of one W, which it has pushed 1.8 Å away. That minimum still counts, as that atom keeps at least half of its bonds.", "energies": {"barrier_from_above_eV": {"r²SCAN+rVV10": 0.49, "HSE06+rVV10": 0.62, "rev-vdW-DF2": 0.16, "RPBE": 0.36}, "binding_energy_eV": {"r²SCAN+rVV10": 2.87, "HSE06+rVV10": 2.91, "rev-vdW-DF2": 3.14, "RPBE": 2.21}, "top_over_the_free_atom_eV": {"r²SCAN+rVV10": -1.14, "HSE06+rVV10": -0.89, "rev-vdW-DF2": -1.62, "RPBE": -0.8}, "top_over_the_deepest_minimum_eV": {"r²SCAN+rVV10": 1.73, "HSE06+rVV10": 2.02, "rev-vdW-DF2": 1.52, "RPBE": 1.41}, "deepest_minimum_over_the_solid_metal_eV": {"r²SCAN+rVV10": 2.0}, "top_over_the_solid_metal_eV": {"r²SCAN+rVV10": 3.74}}, "agreement": {"barrier_from_above": "The 4 functionals span 0.46 eV (94% of r²SCAN+rVV10's value), and agree on the sign.", "binding_energy": "The 4 functionals span 0.93 eV (32% of r²SCAN+rVV10's value), and agree on the sign.", "top_over_the_free_atom": "The 4 functionals span 0.82 eV (72% of r²SCAN+rVV10's value), and agree on the sign."}, "landing_from_above": {"height_A": 3.16, "nearest_neighbours_A": {"Se": [2.51, 2.56, 2.56], "W": [3.16]}, "guest_hirshfeld_moment_muB": 2.4, "guest_bader_charge_e": 0.97, "largest_move_of_a_sheet_atom_A": 0.13, "cell_moment_muB": {"r²SCAN+rVV10": 4.0, "HSE06+rVV10": 4.0, "rev-vdW-DF2": 4.0, "RPBE": 4.0}, "highest_filled_and_lowest_empty_level_from_the_upper_vacuum_eV": {"r²SCAN+rVV10": [-3.81, -3.68], "HSE06+rVV10": [-3.85, -3.52]}}, "deepest_minimum": {"height_A": -0.0, "nearest_neighbours_A": {"Se": [2.41, 2.41, 2.89, 2.9, 2.9, 2.9], "W": [2.44, 2.98, 2.98]}, "guest_hirshfeld_moment_muB": 0.0, "guest_bader_charge_e": 1.41, "sheet_bonds_opened": ["Se–W from 2.54 to 4.43 Å", "Se–W from 2.54 to 4.43 Å"], "sheet_bonds_made": ["Se–W from 4.22 to 2.59 Å", "Se–W from 4.22 to 2.59 Å"], "largest_move_of_a_sheet_atom_A": 1.83, "cell_moment_muB": {"r²SCAN+rVV10": 0.0, "HSE06+rVV10": 0.0, "rev-vdW-DF2": 0.0, "RPBE": 0.0}, "highest_filled_and_lowest_empty_level_from_the_upper_vacuum_eV": {"r²SCAN+rVV10": [-5.17, -4.07], "HSE06+rVV10": [-5.5, -3.95]}}, "top_of_the_path": {"height_A": 1.75, "nearest_neighbours_A": {"Se": [2.33, 2.43, 2.43], "W": [2.43]}, "guest_hirshfeld_moment_muB": 0.0, "guest_bader_charge_e": 1.38, "sheet_bonds_opened": ["Se–W from 2.54 to 4.29 Å"], "largest_move_of_a_sheet_atom_A": 0.92, "cell_moment_muB": {"r²SCAN+rVV10": 0.0, "HSE06+rVV10": 0.0, "rev-vdW-DF2": 0.0, "RPBE": 0.0}, "highest_filled_and_lowest_empty_level_from_the_upper_vacuum_eV": {"r²SCAN+rVV10": [-4.91, -4.03], "HSE06+rVV10": [-5.14, -3.93]}, "energy_of_bending_the_sheet_alone_eV": 5.09}, "path": {"about": "From above to below, in r²SCAN+rVV10, without the finer mesh. Energies count from the landing from above, and the images' include the smearing's entropy.", "steps": [{"minimum_eV": 0.0, "height_A": 3.16, "nearest_neighbours_A": {"Se": [2.51, 2.56, 2.56], "W": [3.16]}}, {"hop": "climbed", "top_eV": 0.45, "images_height_A": [3.16, 2.82, 2.22, 1.75, 1.09, 0.75, 0.31, -0.0], "images_eV": [0.0, 0.32, 0.43, 0.45, -0.03, -0.29, -0.93, -1.27], "images_cell_moment_muB": [4.0, 2.0, 0.0, 0.0, 0.0, 0.0, 0.0, 0.0]}, {"minimum_eV": -1.27, "height_A": -0.0, "nearest_neighbours_A": {"Se": [2.41, 2.41, 2.89, 2.9, 2.9, 2.9], "W": [2.44, 2.98, 2.98]}}, {"hop": "a copy of another by symmetry", "top_eV": 0.45, "images_height_A": [0.0, -0.31, -0.75, -1.09, -1.75, -2.22, -2.82, -3.16], "images_eV": [-1.27, -0.93, -0.29, -0.03, 0.45, 0.43, 0.32, 0.0], "images_cell_moment_muB": [0.0, 0.0, 0.0, 0.0, 0.0, 0.0, 2.0, 4.0]}, {"minimum_eV": 0.0, "height_A": -3.16, "nearest_neighbours_A": {"Se": [2.51, 2.56, 2.56], "W": [3.16]}}], "higher_paths_tops_eV": [0.61, 0.61]}, "structures": {"about": "Cartesian positions in Å, from r²SCAN+rVV10, of the guest and of 24 of the sheet's atoms about its way.", "cell": [[15.143, 8.743, 0.0], [-15.143, 8.743, 0.0], [0.0, 0.0, 17.0]], "empty": ["W 3.37 1.94 0.00", "W 0.00 1.94 0.00", "Se 1.68 0.97 1.64", "Se 1.68 0.97 -1.64", "Se 0.00 3.89 1.64", "Se 0.00 3.89 -1.64", "W -3.36 -3.89 0.00", "Se -1.68 -4.86 1.64", "Se -1.68 -4.86 -1.64", "W 0.00 -3.89 0.00", "W -1.68 -0.97 0.00", "Se 0.00 -1.94 1.64", "Se 0.00 -1.94 -1.64", "W 1.68 -0.97 0.00", "Se 3.37 -1.94 1.64", "Se 3.37 -1.94 -1.64", "W -5.05 -0.97 0.00", "Se -3.37 -1.94 1.64", "Se -3.37 -1.94 -1.64", "Se -5.05 0.97 1.64", "Se -5.05 0.97 -1.64", "W -3.37 1.94 0.00", "Se -1.68 0.97 1.64", "Se -1.68 0.97 -1.64"], "landing_from_above": ["Ti -1.62 -1.01 3.21", "W 3.37 1.94 0.00", "W 0.04 1.94 0.02", "Se 1.71 0.98 1.67", "Se 1.69 0.98 -1.64", "Se 0.01 3.90 1.65", "Se 0.00 3.88 -1.64", "W -3.35 -3.92 0.02", "Se -1.68 -4.88 1.67", "Se -1.68 -4.86 -1.64", "W -0.01 -3.93 0.01", "W -1.66 -0.98 0.05", "Se 0.11 -2.00 1.69", "Se 0.00 -1.95 -1.60", "W 1.72 -0.95 0.01", "Se 3.40 -1.95 1.64", "Se 3.37 -1.94 -1.64", "W -5.09 -0.93 -0.01", "Se -3.42 -1.95 1.66", "Se -3.36 -1.93 -1.59", "Se -5.08 0.99 1.65", "Se -5.07 0.98 -1.67", "W -3.42 1.96 -0.01", "Se -1.70 1.02 1.66", "Se -1.69 0.96 -1.59"], "deepest_minimum": ["Ti -1.15 -1.28 0.00", "W 3.38 1.91 0.00", "W 0.09 1.96 0.00", "Se 1.73 0.94 1.64", "Se 1.73 0.94 -1.64", "Se 0.02 3.91 1.64", "Se 0.02 3.91 -1.64", "W -3.34 -3.97 0.00", "Se -1.63 -4.88 1.65", "Se -1.63 -4.88 -1.64", "W 0.10 -3.97 0.00", "W -3.26 -0.06 0.00", "Se 0.25 -2.09 1.77", "Se 0.25 -2.09 -1.77", "W 1.81 -1.02 0.00", "Se 3.47 -1.99 1.65", "Se 3.47 -1.99 -1.65", "W -5.45 -1.26 0.00", "Se -3.44 -2.01 1.63", "Se -3.44 -2.01 -1.62", "Se -5.02 0.95 1.62", "Se -5.02 0.95 -1.62", "W -3.31 2.44 0.00", "Se -1.66 1.07 1.63", "Se -1.66 1.07 -1.62"], "top_of_the_path": ["Ti -1.36 -1.16 1.85", "W 3.38 1.93 0.05", "W 0.06 2.03 0.06", "Se 1.73 1.03 1.76", "Se 1.68 0.90 -1.51", "Se 0.01 3.99 1.66", "Se 0.04 3.92 -1.62", "W -3.41 -3.98 0.06", "Se -1.71 -4.92 1.76", "Se -1.62 -4.82 -1.51", "W 0.05 -3.94 0.23", "W -2.42 -0.54 -0.24", "Se 0.64 -2.32 2.18", "Se -0.21 -1.82 -1.18", "W 1.76 -0.99 0.23", "Se 3.57 -1.99 1.71", "Se 3.31 -1.93 -1.55", "W -5.18 -1.11 -0.09", "Se -3.62 -2.04 1.72", "Se -3.52 -2.16 -1.76", "Se -5.01 0.95 1.48", "Se -5.00 0.94 -1.70", "W -3.31 2.12 -0.09", "Se -1.72 1.24 1.72", "Se -1.57 1.21 -1.76"]}, "run_times": ["relaxation with r²SCAN+rVV10 in our DFT code (3 atoms): 8 s on 8 vCPUs (AMD EPYC).", "starting structures, relaxed by the learned potential PET-MAD-S 1.6 (81 atoms): 60 s on 4 vCPUs (AMD EPYC).", "r²SCAN+rVV10 relaxations in our DFT code, with searches for lower electronic states, 25 runs (81 to 82 atoms): 183 to 4,911 s each on 16 vCPUs (AMD EPYC, AMD EPYC 9755, Intel Xeon).", "a search for resting places and paths, by the learned potential PET-MAD-S 1.6 (82 atoms): 809 s on 8 vCPUs (Intel Xeon).", "r²SCAN+rVV10 climbing elastic band in our DFT code, with a search for lower electronic states at its top, 12 runs (82 atoms): 1,655 to 13,019 s each on 16 vCPUs (AMD EPYC, Intel Xeon).", "single points in our DFT code, with searches for lower electronic states, by r²SCAN+rVV10, rev-vdW-DF2, RPBE, 5 runs (1 to 82 atoms): 459 to 1,920 s each on 16 vCPUs (AMD EPYC, AMD EPYC 9755, Intel Xeon).", "HSE06+rVV10 single point in our DFT code, started from r²SCAN+rVV10's, with searches for lower electronic states, 4 runs (1 to 82 atoms): 15 to 100 s each on one H100.", "single points in our DFT code, with searches for lower electronic states, by r²SCAN+rVV10 (81 atoms): 1,225 s on 16 vCPUs (Intel Xeon).", "r²SCAN+rVV10 single points of the free atom in our DFT code, from 2 starts of its spin, with searches for lower electronic states (1 atoms): 104 s on 8 vCPUs (AMD EPYC).", "rev-vdW-DF2 single points of the free atom in our DFT code, from 2 starts of its spin, with searches for lower electronic states (1 atoms): 72 s on 8 vCPUs (AMD EPYC).", "RPBE single points of the free atom in our DFT code, from 2 starts of its spin, with searches for lower electronic states (1 atoms): 42 s on 8 vCPUs (AMD EPYC).", "HSE06+rVV10 single points of the free atom in our DFT code, from 2 starts of its spin, with searches for lower electronic states (1 atoms): 213 s on 8 vCPUs (AMD EPYC).", "HSE06+rVV10 single point in our DFT code, started from r²SCAN+rVV10's, with searches for lower electronic states (81 atoms): 38 s on one H200.", "r²SCAN+rVV10 relaxation of the solid metal in our DFT code (2 atoms): 10 s on 8 vCPUs (AMD EPYC)."]}